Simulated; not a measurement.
{"formula": "Zn4SeS3", "space_group": "P-43m", "property": "phonon spectrum", "method": {"name": "harmonic phonons by finite displacements in r²SCAN", "program": "The DFT code for the forces and phonopy 4.13 for the interpolation, with our own scripts for the force constants and sums", "known_error": "In our tests of r²SCAN on insulators without moments, the highest optical frequency at Γ, without any longitudinal shift, was typically 1.3% from the measured one (91 crystals) and the entropy at 298 K 1.2% (62), with nine in ten within about 6 and 4%, but one soft polar mode was 30% too low."}, "notes": ["The force constants are from frozen waves at 6 distinct wavevectors, on a superlattice that is at least 18 Å across.", "The LO–TO splitting is from Born charges and ε∞ found by perturbation theory with r²SCAN.", "The optical frequencies at Γ are without the shift of the longitudinal modes.", "The sums over the modes are given whether or not the crystal survives to each temperature, and leave out anharmonicity and thermal expansion.", "An instability between the calculated wavevectors could be missed, as could a weak one to a uniform strain.", "The Debye temperature is that of a Debye spectrum with the same mean frequency, and can lie far from the usual one, which rests on the sound waves.", "The dispersion's lines are in the reciprocal axes of the conventional cell, and run from Γ up to the wave that doubles the primitive cell. A point with * is interpolated, which is least sure for the lowest branches, and can make a real mode imaginary. At ζ = 0 the longitudinal modes have their shift for that direction.", "The remaining notes are on the crystal's structure and ground state.", "The gap in r²SCAN is typically 20 to 30% too narrow, by our tests."], "values": {"has_imaginary_modes": false, "highest_frequency_cm-1": 331, "optical_frequencies_at_gamma_cm-1": [85, 85, 85, 90, 90, 90, 207, 207, 212, 220, 220, 220, 278, 278, 278, 301, 301, 301, 312, 312, 312], "highest_longitudinal_frequency_at_gamma_cm-1": 331, "frequencies_at_zone_boundary_cm-1": {"R": [63, 63, 63, 70, 70, 70, 70, 70, 188, 188, 188, 197, 223, 223, 223, 280, 280, 284, 284, 284, 311, 311, 311, 330], "X": [70, 70, 77, 77, 99, 99, 108, 117, 133, 143, 187, 190, 218, 218, 238, 285, 285, 290, 290, 305, 320, 320, 320, 329], "M": [71, 71, 78, 78, 101, 105, 105, 108, 161, 163, 163, 172, 225, 225, 225, 280, 284, 294, 294, 298, 313, 313, 328, 328]}, "dispersion_cm-1": {"(ζ, 0, 0)": {"ζ = 0": [0, 0, 0, 85, 85, 85, 90, 90, 90, 207, 207, 212, 220, 220, 231, 278, 278, 301, 301, 301, 311, 312, 312, 331], "ζ = 1/8*": [23, 23, 36, 85, 85, 89, 91, 91, 93, 202, 204, 208, 220, 220, 232, 278, 278, 300, 300, 302, 312, 313, 313, 330], "ζ = 1/4*": [44, 44, 70, 84, 84, 94, 94, 99, 102, 186, 198, 201, 220, 220, 235, 281, 281, 296, 296, 303, 316, 316, 316, 329], "ζ = 3/8*": [61, 61, 81, 81, 98, 98, 99, 112, 112, 165, 191, 193, 219, 219, 237, 283, 283, 292, 292, 304, 319, 319, 319, 329], "ζ = 1/2": [70, 70, 77, 77, 99, 99, 108, 117, 133, 143, 187, 190, 218, 218, 238, 285, 285, 290, 290, 305, 320, 320, 320, 329]}, "(ζ, ζ, 0)": {"ζ = 0": [0, 0, 0, 85, 85, 85, 90, 90, 90, 207, 207, 212, 220, 220, 231, 278, 278, 301, 301, 301, 311, 312, 312, 331], "ζ = 1/8*": [24, 36, 54, 85, 86, 90, 91, 91, 98, 199, 200, 205, 221, 222, 232, 278, 279, 299, 300, 300, 313, 313, 315, 331], "ζ = 1/4": [44, 64, 85, 87, 92, 94, 97, 106, 113, 181, 182, 193, 221, 223, 231, 280, 284, 294, 297, 298, 314, 316, 322, 330], "ζ = 3/8*": [60, 78, 83, 85, 88, 101, 103, 114, 142, 167, 170, 181, 223, 225, 228, 281, 288, 290, 295, 297, 313, 315, 327, 329], "ζ = 1/2": [71, 71, 78, 78, 101, 105, 105, 108, 161, 163, 163, 172, 225, 225, 225, 280, 284, 294, 294, 298, 313, 313, 328, 328]}, "(ζ, ζ, ζ)": {"ζ = 0": [0, 0, 0, 85, 85, 85, 90, 90, 90, 207, 207, 212, 220, 220, 231, 278, 278, 301, 301, 301, 311, 312, 312, 331], "ζ = 1/8*": [32, 32, 71, 84, 84, 89, 95, 98, 98, 197, 197, 200, 222, 222, 232, 279, 279, 299, 299, 299, 314, 314, 315, 331], "ζ = 1/4*": [54, 54, 81, 81, 85, 100, 106, 106, 133, 179, 179, 183, 223, 223, 232, 281, 281, 293, 296, 296, 316, 316, 320, 330], "ζ = 3/8*": [63, 63, 73, 73, 76, 81, 89, 89, 173, 181, 181, 188, 223, 223, 228, 282, 282, 286, 290, 290, 312, 312, 315, 330], "ζ = 1/2": [63, 63, 63, 70, 70, 70, 70, 70, 188, 188, 188, 197, 223, 223, 223, 280, 280, 284, 284, 284, 311, 311, 311, 330]}}, "density_of_states": {"bin_width_cm-1": 20, "percent_of_modes": [0, 1, 2, 9, 15, 7, 1, 2, 6, 6, 1, 12, 0, 1, 19, 11, 7]}, "mean_frequency_cm-1": 198, "mean_frequency_by_element_cm-1": {"Zn": 149, "Se": 170, "S": 272}, "debye_temperature_of_the_mean_frequency_K": 380, "widest_gap_cm-1": 40, "branch_groups": [{"branches": 12, "range_cm-1": [0, 212], "kinetic_energy_percent": {"Zn": 78, "S": 11, "Se": 11}}, {"branches": 3, "range_cm-1": [218, 238], "kinetic_energy_percent": {"Se": 55, "Zn": 43}}, {"branches": 5, "range_cm-1": [278, 305], "kinetic_energy_percent": {"S": 83, "Zn": 17}}, {"branches": 4, "range_cm-1": [311, 331], "kinetic_energy_percent": {"S": 86, "Zn": 13}}], "zero_point_energy_meV_per_atom": 36.8, "vibrational_free_energy_meV_per_atom": {"50 K": 36, "100 K": 33, "200 K": 16, "298 K": -11, "600 K": -137, "1000 K": -362}, "vibrational_entropy_J_per_K_mol_atoms": {"50 K": 3.3, "100 K": 10.1, "200 K": 22.2, "298 K": 30.9, "600 K": 47.5, "1000 K": 60.1}, "isochoric_heat_capacity_J_per_K_mol_atoms": {"50 K": 6.4, "100 K": 13.7, "200 K": 20.6, "298 K": 22.8, "600 K": 24.4, "1000 K": 24.7}, "isochoric_specific_heat_at_298_K_J_per_g_K": 0.418, "mean_on_site_force_constant_N_per_m": {"Zn": 108, "Se": 159, "S": 151}, "rms_displacement_along_one_axis_at_298_K_Å": {"Zn": 0.104, "Se": 0.09, "S": 0.091}, "rms_displacement_along_one_axis_at_0_K_Å": {"Zn": 0.047, "Se": 0.041, "S": 0.049}}, "structure": {"cell": {"a": 5.459}, "sites": [["Zn", "4e", 0.2563, 0.2563, 0.2563], ["Se", "1a", 0, 0, 0], ["S", "3c", 0, 0.5, 0.5]], "relaxed_in": "r²SCAN", "starting_structure": "an ordered model of a disordered alloy, made by putting other elements into a structure from the Materials Project or the Crystallography Open Database and relaxing it with the learned potential PET-OMat"}, "ground_state": {"method": "r²SCAN", "program": "dft", "energy_above_hull_meV_per_atom": 8, "magnetic_order": "none"}, "notes_on_the_results": {"notes": ["The zone's boundary is listed only where a wave doubles the cell. The softest mode there has 56% of its kinetic energy on Zn and 37% on Se. Se moves furthest."]}, "run_times": {"this_property": ["r²SCAN single point, 5 runs (8 atoms, 128 k-points): 5 to 12 s each on 4 vCPUs (AMD EPYC), summing to 51 s.", "r²SCAN single point, 24 runs: from 11 s (16 atoms, 64 k-points) to 30 s (32 atoms, 32 k-points) on 16 vCPUs (AMD EPYC), summing to 7.5 min.", "r²SCAN DFPT permittivity and Born charges with their ground state (8 atoms, 5×5×5 k-mesh, 5×5×5 k-mesh for the density and further k-points of its own for the field's response): 14 s on 4 vCPUs (AMD EPYC).", "phonopy, phonon spectrum and thermal properties from given force constants (8 atoms): 1 s on 4 vCPUs (Intel Xeon).", "phonopy, phonon density of states from given force constants (8 atoms): 1 s on 4 vCPUs (Intel Xeon).", "phonopy, phonon dispersion from given force constants (8 atoms): 1 s on 4 vCPUs (Intel Xeon).", "Together these used 2.1 vCPU-hours."]}}